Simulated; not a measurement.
{"formula": "YAu2InGa", "space_group": "P4/nmm", "property": "electric field gradients and quadrupole couplings", "method": {"name": "r²SCAN", "program": "dft", "known_error": "These runs use's own PAW data, which differ from the ground state's."}, "notes": ["The gradients are for atoms at rest. Vzz is the tensor's principal value of largest size. A coupling is the size of eQVzz/h, for the isotope's tabulated quadrupole moment Q (Stone, IAEA, INDC(NDS)-0833, 2021). A site's number counts its element's sites in the structure's order.", "Spin–orbit coupling is left out, which can move the gradients at and beside Au and In. In our tests it moved some heavy elements' by next to nothing, and Bi's in Bi₂Se₃ by over half."], "caution": "Some of these results are doubtful; see the notes after them.", "values": {"sites": {"Y": {"Vzz_1e21_V_per_m2": 3.09, "asymmetry": 0.0}, "Au1": {"Vzz_1e21_V_per_m2": -6.11, "asymmetry": 0.0, "Vzz_axis": "along c", "isotope": "197Au", "quadrupole_coupling_size_MHz": 80.8, "highest_NQR_line_MHz": 40.4}, "Au2": {"Vzz_1e21_V_per_m2": -5.45, "asymmetry": 0.0, "Vzz_axis": "along c (towards a neighbouring Ga)", "isotope": "197Au", "quadrupole_coupling_size_MHz": 72.0, "highest_NQR_line_MHz": 36.0}, "In": {"Vzz_1e21_V_per_m2": -2.91, "asymmetry": 0.0, "isotope": "115In", "quadrupole_coupling_size_MHz": 54.3, "highest_NQR_line_MHz": 9.05}, "Ga": {"Vzz_1e21_V_per_m2": -1.3, "asymmetry": 0.0, "isotope": "69Ga", "quadrupole_coupling_size_MHz": 5.38, "highest_NQR_line_MHz": 2.69}}}, "structure": {"origin_choice": 2, "cell": {"a": 4.331, "c": 11.24}, "sites": [["Y", "2c", 0.25, 0.25, 0.2288], ["Au", "2a", 0.75, 0.25, 0], ["Au", "2c", 0.25, 0.25, 0.6574], ["In", "2b", 0.75, 0.25, 0.5], ["Ga", "2c", 0.25, 0.25, 0.8747]], "relaxed_in": "r²SCAN", "starting_structure": "a calculated one from the Open Quantum Materials Database"}, "ground_state": {"method": "r²SCAN", "program": "dft", "energy_above_hull_meV_per_atom": 36, "magnetic_order": "none"}, "notes_on_the_results": {"notes": ["At Au2, a coarser mesh of k-points changes the gradient by 7%.", "By Löwdin's projections in the DFT code, Au1's d orbitals hold 9.59 electrons, and dxy + dx²−y² − (dxz + dyz)/2 − dz² is +0.02, with z along the axis of Vzz; Au2's d orbitals hold 9.60 electrons, and dxy + dx²−y² − (dxz + dyz)/2 − dz² is +0.03, with z along the axis of Vzz. These counts move charge from anions to cations, so they compare only between sites with like neighbours, and to about 0.03 electron. A positive imbalance makes Vzz more positive, but uneven p orbitals, which aren't counted, often outweigh it.", "The gradient at Au1 and Au2 is less sure than the known error says. Those of linear gold(I) were 11 to 38% too small, and those of square-planar gold(III) up to 1.9 mm/s off, most of all where the measured one is near zero.", "At Y, In and Ga, a coarser mesh of k-points may change the gradient by up to a quarter, or by 0.04 × 10²¹ V/m² where it is small."]}, "run_times": {"this_property": ["r²SCAN single point with electric field gradients (10 atoms, 1,960 k-points): 2.4 min on 4 vCPUs (Intel Xeon).", "r²SCAN single point with electric field gradients on a coarser k-mesh as a check (10 atoms, 968 k-points): 92 s on 4 vCPUs (Intel Xeon).", "r²SCAN single point (10 atoms, 384 k-points): 24 s on 4 vCPUs (AMD EPYC).", "Together these used 17 vCPU-minutes."]}}